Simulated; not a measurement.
{"formula": "SrCoGe", "space_group": "P4/nmm", "property": "one free layer's structure and bands, and the energy to peel it off the crystal", "method": {"name": "r²SCAN+rVV10", "program": "dft", "known_error": "Layers with moments or a Hubbard U are all but untested against measurement, and in our tests of r²SCAN+rVV10 on others its exfoliation energies lay within the wide scatter of measurements for three crystals and 35% under the one measurement for a fourth, and of gapless layers only graphene has been compared, whose work function it put 0.3 eV too low."}, "notes": ["The layer's values leave out spin–orbit coupling.", "The free layer keeps the order of spins that it has within the crystal, though the crystal as a whole is antiferromagnetic, and no other was tried.", "r²SCAN can give a metal moments that the real one lacks, so the layer's may be false, and so may the bands that it has with them.", "The crystal's spins or orbitals distort it. The bulk structure given here averages that out, but the layer keeps it, and its strain and contacts are counted from the distorted crystal.", "The layer was relaxed with about 14 Å of vacuum between its images, keeping its symmetry, and wasn't tested for distortions or unstable vibrations. Its cell is converged to about 0.3% by its stress, with any steps made between relaxations in fixed cells.", "The space group and the ground state are the bulk crystal's, as are the sizes of the errors in the later notes, though their warnings about the method hold for the layer too.", "The remaining notes are on the crystal's structure and ground state.", "r²SCAN puts the magnetic metals Cr, Fe and Co too low in energy beside many of their compounds, so one that has been made can seem unstable, most of all where that element is among its competing phases.", "r²SCAN+rVV10 can give a metal moments that are too large, or that the real one lacks, and can choose the wrong order."], "caution": "Some of these results are doubtful; see the notes after them.", "structure": {"free_layer": {"layer_group_in_its_standard_setting": "cmme", "cell": {"a": 5.707, "b": 5.763, "gamma": 90.0}, "columns": ["element", "x", "y", "height_Å", "moment_within_its_sphere_μB"], "atoms": [["Sr", 0.0, 0.75, -2.56, -0.03], ["Sr", 0.5, 0.25, -2.56, -0.03], ["Sr", 0.0, 0.25, 2.56, -0.03], ["Sr", 0.5, 0.75, 2.56, -0.03], ["Co", 0.25, 0.0, 0.0, -1.5], ["Co", 0.25, 0.5, 0.0, 1.42], ["Co", 0.75, 0.0, 0.0, -1.5], ["Co", 0.75, 0.5, 0.0, 1.42], ["Ge", 0.0, 0.25, -1.253, -0.01], ["Ge", 0.5, 0.75, -1.253, -0.01], ["Ge", 0.0, 0.75, 1.253, -0.01], ["Ge", 0.5, 0.25, 1.253, -0.01]], "relaxed_in": "r²SCAN+rVV10"}, "bulk_crystal": {"origin_choice": 2, "cell": {"a": 4.046, "c": 8.784}, "sites": [["Sr", "2c", 0.25, 0.25, 0.3], ["Co", "2a", 0.75, 0.25, 0], ["Ge", "2c", 0.25, 0.25, 0.86]], "relaxed_in": "r²SCAN+rVV10", "starting_structure": "a calculated one from the Alexandria database"}}, "values": {"exfoliation_energy_meV_per_Å2": 53.7, "exfoliation_energy_meV_per_atom": 146, "layer_band_gap_eV": 0.0, "layer_states_at_fermi_level_per_eV_per_atom": 0.8, "layer_work_function_eV": 2.82, "layer_magnetic_order": "ferrimagnetic", "layer_net_moment_μB_per_formula_unit": 0.32, "layer_thickness_between_outermost_nuclei_Å": 5.12, "layer_strain_when_freed_percent": {"least": -0.1, "greatest": 0.6}, "layer_spacing_in_the_crystal_Å": 8.78, "shortest_contact_between_layers_Å": 4.52}, "ground_state": {"method": "r²SCAN+rVV10", "program": "dft", "energy_above_hull_meV_per_atom": 136, "magnetic_order": "antiferromagnetic"}, "notes_on_the_results": {"notes": ["Those differ slightly, which adds to the error of any difference between the runs, and can by itself fail a check.", "The cell given is the layer's magnetic one, with 2 times the area of its chemical cell.", "The shortest contact between the crystal's layers is Sr–Sr, which may be partly a chemical bond, unlike those in the van der Waals crystals of our tests.", "The remaining notes are on the crystal's structure and ground state.", "An estimate puts this formula's other structure higher. It rests on a stored DFT result in the DFT code's r²SCAN+rVV10.", "In its magnetic order, a distortion strains the crystal by up to 0.8%, which is averaged out in the structure that is given."]}, "run_times": {"this_property": ["r²SCAN+rVV10 single point, 3 runs (12 atoms, 800 k-points, spin-polarised): 56 to 87 s each on 16 vCPUs (AMD EPYC), summing to 3.3 min.", "r²SCAN+rVV10 single point, 2 runs (12 atoms, 100 k-points, spin-polarised, cell with vacuum): 1.7 to 5.4 min each on 16 vCPUs (AMD EPYC).", "r²SCAN+rVV10 relaxation in a fixed cell, 4 runs (12 atoms, 100 k-points, spin-polarised, cell with vacuum): from 3.4 min to 4.6 min (both of those: 3 steps) on 16 vCPUs (AMD EPYC), summing to 15 min.", "r²SCAN+rVV10 single point with band energies (12 atoms, 100 k-points, bands at 96 k-points, spin-polarised, cell with vacuum): 9.9 min on 16 vCPUs (AMD EPYC).", "Together these used 9.5 vCPU-hours."]}}